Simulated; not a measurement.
{"material": "amorphous Al₀.₉In₀.₁O₁.₂₉N₀.₁₄ on GaN", "family": "amorphous insulators on GaN and silicon carbide", "design": {"channel": "GaN", "host": "Al", "guest": "In", "share": 0.1, "nitrogen": 0.1}, "what": "one periodic stack of amorphous Al₀.₉In₀.₁O₁.₂₉N₀.₁₄ and GaN(0001), with two interfaces", "formula": "Al49Ga120In5H18N128O78", "method": "Quenched from the melt with the learned potential PET-MAD, and partly relaxed in r²SCAN with the channel's inner planes held. The barriers use this stack's line-up, HSE06 edges for the channel, and dielectric-dependent PBE0 edges for the vibrating glass. The channel is two mirrored halves, whose backs are capped with hydrogen and face each other across a gap.", "check_against_measurements": {"summary": "Barriers for holes were compared with 18 photoemission values from three groups, mostly of simple oxides on GaN. A change of insulator within one group's values was 0.63 eV off, against 1.03 eV for predicting no change, but among the metal oxides alone it was hardly better than predicting no change. Barriers for electrons failed the same check (1.6 eV off, no better than no change), and oxynitrides, the interface's own dipole and the other properties are unchecked.", "properties": {"barrier for holes": {"bar": "missed, with an error in a change of 0.63 eV, where 0.5 was allowed and predicting no change gives 1.03", "least_change_taken_as_resolved": "0.65 eV"}}, "failed": {"barrier for electrons": "an error in a change of 1.63 eV, against a bar of 0.50 and 1.60 for predicting no change"}}, "known_limit": "Against 12 measured cases on GaN and SiC, ten of this method's conduction edges were within about 0.8 eV, as often high as low. MgO's was about 3 eV too low, and that of an oxide of Al and Ti 1.5 eV too high. So a change in the barrier for electrons between insulators was no better than predicting none.", "caveats": ["By our own rule, a cell is partly crystallised if its cations' strongest Bragg peak is over half a perfect crystal's. Glassy ones have 0.15 to 0.4 of it, and some lie between.", "The hybrid's gaps of these glasses can miss those of real films by about 2 eV either way. Silica's is 9.9 eV against a measured 8.9 (Afanas'ev and Stesmans, 2000), and MgO's barriers on GaN are 2.3 eV for holes and 0.1 for electrons, against a measured 1.2 and 2.8 (Supardan and colleagues, 2019)."], "against_photoemission": "This very pair wasn't compared. In the check's Al₂O₃ on GaN, the insulator's conduction edge over the channel's valence edge is 0.13 eV above the median of 3 series of measurements (whose values span 0.8 eV), and the barrier for holes is within 0.1 eV of the median of 2 series of measurements (whose values span 0.8 eV). Nitrogen moves the valence edge, and this design may miss by another amount.", "quench_ps": 13.8, "partly_crystallised": false, "strongest_bragg_peak_of_the_cations": 0.228, "barriers_ev": {"electrons": 2.086, "holes": 0.314}, "r2scan_gap_at_one_k_point_ev": 0.335, "largest_force_left_ev_angstrom": 0.158, "structure_from_learned_potential": {"lattice_angstrom": [[9.567, 5.524, 0.0], [-9.567, 5.524, 0.0], [0.0, 0.0, 46.28]], "sites_fractional": [["Ga", 0.9976, 0.4943, 0.6044], ["Ga", 0.1667, 0.8345, 0.6046], ["Ga", 0.9999, 0.9981, 0.6094], ["Ga", 0.1666, 0.3342, 0.6039], ["Ga", 0.3326, 0.675, 0.6066], ["Ga", 0.3352, 0.1708, 0.606], ["Ga", 0.4968, 0.5042, 0.6077], ["Ga", 0.6664, 0.8345, 0.605], ["Ga", 0.4994, 0.0035, 0.6076], ["Ga", 0.665, 0.3323, 0.6058], ["Ga", 0.8347, 0.6632, 0.6053], ["Ga", 0.8349, 0.1645, 0.6066], ["N", 0.1636, 0.6647, 0.5925], ["N", 0.3333, 0.0031, 0.5922], ["N", 0.1651, 0.1644, 0.593], ["N", 0.3333, 0.5064, 0.5925], ["N", 0.5009, 0.8383, 0.5922], ["N", 0.5011, 0.34, 0.5925], ["N", 0.6665, 0.6654, 0.5937], ["N", 0.8344, 0.9986, 0.5925], ["N", 0.668, 0.1658, 0.5932], ["N", 0.832, 0.4969, 0.5914], ["N", 0.9989, 0.8326, 0.5922], ["N", 0.9988, 0.3292, 0.5911], ["Ga", 0.1666, 0.6664, 0.5499], ["Ga", 0.3339, 0.0008, 0.5501], ["Ga", 0.1659, 0.1652, 0.5505], ["Ga", 0.3339, 0.5014, 0.5502], ["Ga", 0.5001, 0.8345, 0.5501], ["Ga", 0.5003, 0.3346, 0.5503], ["Ga", 0.6664, 0.666, 0.5504], ["Ga", 0.8343, 0.0002, 0.5504], ["Ga", 0.6669, 0.1661, 0.5506], ["Ga", 0.8329, 0.4994, 0.5496], ["Ga", 0.9998, 0.8339, 0.5502], ["Ga", 0.9994, 0.3322, 0.5494], ["N", 0.0, 0.5, 0.5363], ["N", 0.1667, 0.8333, 0.5363], ["N", 0.0, 0.0, 0.5363], ["N", 0.1667, 0.3333, 0.5363], ["N", 0.3333, 0.6667, 0.5363], ["N", 0.3333, 0.1667, 0.5363], ["N", 0.5, 0.5, 0.5363], ["N", 0.6667, 0.8333, 0.5363], ["N", 0.5, 0.0, 0.5363], ["N", 0.6667, 0.3333, 0.5363], ["N", 0.8333, 0.6667, 0.5363], ["N", 0.8333, 0.1667, 0.5363], ["Ga", 0.0, 0.5, 0.494], ["Ga", 0.1667, 0.8333, 0.494], ["Ga", 0.0, 0.0, 0.494], ["Ga", 0.1667, 0.3333, 0.494], ["Ga", 0.3333, 0.6667, 0.494], ["Ga", 0.3333, 0.1667, 0.494], ["Ga", 0.5, 0.5, 0.494], ["Ga", 0.6667, 0.8333, 0.494], ["Ga", 0.5, 0.0, 0.494], ["Ga", 0.6667, 0.3333, 0.494], ["Ga", 0.8333, 0.6667, 0.494], ["Ga", 0.8333, 0.1667, 0.494], ["N", 0.1667, 0.6667, 0.4802], ["N", 0.3333, 1.0, 0.4802], ["N", 0.1667, 0.1667, 0.4802], ["N", 0.3333, 0.5, 0.4802], ["N", 0.5, 0.8333, 0.4802], ["N", 0.5, 0.3333, 0.4802], ["N", 0.6667, 0.6667, 0.4802], ["N", 0.8333, 1.0, 0.4802], ["N", 0.6667, 0.1667, 0.4802], ["N", 0.8333, 0.5, 0.4802], ["N", 0.0, 0.8333, 0.4802], ["N", 1.0, 0.3333, 0.4802], ["Ga", 0.1667, 0.6667, 0.4379], ["Ga", 0.3333, 1.0, 0.4379], ["Ga", 0.1667, 0.1667, 0.4379], ["Ga", 0.3333, 0.5, 0.4379], ["Ga", 0.5, 0.8333, 0.4379], ["Ga", 0.5, 0.3333, 0.4379], ["Ga", 0.6667, 0.6667, 0.4379], ["Ga", 0.8333, 1.0, 0.4379], ["Ga", 0.6667, 0.1667, 0.4379], ["Ga", 0.8333, 0.5, 0.4379], ["Ga", 0.0, 0.8333, 0.4379], ["Ga", 1.0, 0.3333, 0.4379], ["N", 0.0, 0.5, 0.4241], ["N", 0.1667, 0.8333, 0.4241], ["N", 0.0, 0.0, 0.4241], ["N", 0.1667, 0.3333, 0.4241], ["N", 0.3333, 0.6667, 0.4241], ["N", 0.3333, 0.1667, 0.4241], ["N", 0.5, 0.5, 0.4241], ["N", 0.6667, 0.8333, 0.4241], ["N", 0.5, 0.0, 0.4241], ["N", 0.6667, 0.3333, 0.4241], ["N", 0.8333, 0.6667, 0.4241], ["N", 0.8333, 0.1667, 0.4241], ["Ga", 0.0, 0.5, 0.3818], ["Ga", 0.1667, 0.8333, 0.3818], ["Ga", 0.0, 0.0, 0.3818], ["Ga", 0.1667, 0.3333, 0.3818], ["Ga", 0.3333, 0.6667, 0.3818], ["Ga", 0.3333, 0.1667, 0.3818], ["Ga", 0.5, 0.5, 0.3818], ["Ga", 0.6667, 0.8333, 0.3818], ["Ga", 0.5, 0.0, 0.3818], ["Ga", 0.6667, 0.3333, 0.3818], ["Ga", 0.8333, 0.6667, 0.3818], ["Ga", 0.8333, 0.1667, 0.3818], ["N", 0.1667, 0.6667, 0.368], ["N", 0.3333, 1.0, 0.368], ["N", 0.1667, 0.1667, 0.368], ["N", 0.3333, 0.5, 0.368], ["N", 0.5, 0.8333, 0.368], ["N", 0.5, 0.3333, 0.368], ["N", 0.6667, 0.6667, 0.368], ["N", 0.8333, 1.0, 0.368], ["N", 0.6667, 0.1667, 0.368], ["N", 0.8333, 0.5, 0.368], ["N", 0.0, 0.8333, 0.368], ["N", 1.0, 0.3333, 0.368], ["H", 0.3333, 1.0, 0.3459], ["H", 0.1667, 0.1667, 0.3459], ["H", 0.3333, 0.5, 0.3459], ["H", 0.5, 0.8333, 0.3459], ["H", 0.6667, 0.6667, 0.3459], ["H", 0.6667, 0.1667, 0.3459], ["H", 0.8333, 0.5, 0.3459], ["H", 0.0, 0.8333, 0.3459], ["H", 1.0, 0.3333, 0.3459], ["Ga", 0.0066, 0.504, 0.0009], ["Ga", 0.1677, 0.8329, 0.0014], ["Ga", 0.0, 0.9956, 0.9999], ["Ga", 0.177, 0.3383, 0.9986], ["Ga", 0.3375, 0.673, 0.9995], ["Ga", 0.3323, 0.165, 0.0013], ["Ga", 0.5078, 0.5047, 0.0021], ["Ga", 0.6708, 0.8348, 0.0026], ["Ga", 0.5024, 0.0036, 0.0038], ["Ga", 0.6738, 0.3401, 0.9999], ["Ga", 0.8416, 0.6692, 0.9994], ["Ga", 0.8364, 0.1693, 0.9995], ["N", 0.1725, 0.6705, 0.0146], ["N", 0.333, 0.0009, 0.015], ["N", 0.1658, 0.1668, 0.0128], ["N", 0.339, 0.5057, 0.0138], ["N", 0.5038, 0.8357, 0.015], ["N", 0.5011, 0.3322, 0.0133], ["N", 0.6757, 0.6701, 0.0143], ["N", 0.8381, 0.0034, 0.0143], ["N", 0.6713, 0.1723, 0.0136], ["N", 0.8393, 0.503, 0.0146], ["N", 0.0044, 0.8351, 0.0146], ["N", 0.0073, 0.3352, 0.0123], ["Ga", 0.1676, 0.6671, 0.0565], ["Ga", 0.3326, 0.9998, 0.057], ["Ga", 0.166, 0.1668, 0.0558], ["Ga", 0.3335, 0.5008, 0.0561], ["Ga", 0.4999, 0.8326, 0.0569], ["Ga", 0.5005, 0.3329, 0.0562], ["Ga", 0.6686, 0.6672, 0.0566], ["Ga", 0.8344, 0.001, 0.0563], ["Ga", 0.6683, 0.1683, 0.0563], ["Ga", 0.8343, 0.5008, 0.0563], ["Ga", 0.0002, 0.8333, 0.0565], ["Ga", 0.0013, 0.3335, 0.0555], ["N", 0.0, 0.5, 0.0699], ["N", 0.1667, 0.8333, 0.0699], ["N", 0.0, 0.0, 0.0699], ["N", 0.1667, 0.3333, 0.0699], ["N", 0.3333, 0.6667, 0.0699], ["N", 0.3333, 0.1667, 0.0699], ["N", 0.5, 0.5, 0.0699], ["N", 0.6667, 0.8333, 0.0699], ["N", 0.5, 0.0, 0.0699], ["N", 0.6667, 0.3333, 0.0699], ["N", 0.8333, 0.6667, 0.0699], ["N", 0.8333, 0.1667, 0.0699], ["Ga", 0.0, 0.5, 0.1122], ["Ga", 0.1667, 0.8333, 0.1122], ["Ga", 0.0, 0.0, 0.1122], ["Ga", 0.1667, 0.3333, 0.1122], ["Ga", 0.3333, 0.6667, 0.1122], ["Ga", 0.3333, 0.1667, 0.1122], ["Ga", 0.5, 0.5, 0.1122], ["Ga", 0.6667, 0.8333, 0.1122], ["Ga", 0.5, 0.0, 0.1122], ["Ga", 0.6667, 0.3333, 0.1122], ["Ga", 0.8333, 0.6667, 0.1122], ["Ga", 0.8333, 0.1667, 0.1122], ["N", 0.1667, 0.6667, 0.1261], ["N", 0.3333, 1.0, 0.1261], ["N", 0.1667, 0.1667, 0.1261], ["N", 0.3333, 0.5, 0.1261], ["N", 0.5, 0.8333, 0.1261], ["N", 0.5, 0.3333, 0.1261], ["N", 0.6667, 0.6667, 0.1261], ["N", 0.8333, 1.0, 0.1261], ["N", 0.6667, 0.1667, 0.1261], ["N", 0.8333, 0.5, 0.1261], ["N", 0.0, 0.8333, 0.1261], ["N", 1.0, 0.3333, 0.1261], ["Ga", 0.1667, 0.6667, 0.1684], ["Ga", 0.3333, 1.0, 0.1684], ["Ga", 0.1667, 0.1667, 0.1684], ["Ga", 0.3333, 0.5, 0.1684], ["Ga", 0.5, 0.8333, 0.1684], ["Ga", 0.5, 0.3333, 0.1684], ["Ga", 0.6667, 0.6667, 0.1684], ["Ga", 0.8333, 1.0, 0.1684], ["Ga", 0.6667, 0.1667, 0.1684], ["Ga", 0.8333, 0.5, 0.1684], ["Ga", 0.0, 0.8333, 0.1684], ["Ga", 1.0, 0.3333, 0.1684], ["N", 0.0, 0.5, 0.1822], ["N", 0.1667, 0.8333, 0.1822], ["N", 0.0, 0.0, 0.1822], ["N", 0.1667, 0.3333, 0.1822], ["N", 0.3333, 0.6667, 0.1822], ["N", 0.3333, 0.1667, 0.1822], ["N", 0.5, 0.5, 0.1822], ["N", 0.6667, 0.8333, 0.1822], ["N", 0.5, 0.0, 0.1822], ["N", 0.6667, 0.3333, 0.1822], ["N", 0.8333, 0.6667, 0.1822], ["N", 0.8333, 0.1667, 0.1822], ["Ga", 0.0, 0.5, 0.2245], ["Ga", 0.1667, 0.8333, 0.2245], ["Ga", 0.0, 0.0, 0.2245], ["Ga", 0.1667, 0.3333, 0.2245], ["Ga", 0.3333, 0.6667, 0.2245], ["Ga", 0.3333, 0.1667, 0.2245], ["Ga", 0.5, 0.5, 0.2245], ["Ga", 0.6667, 0.8333, 0.2245], ["Ga", 0.5, 0.0, 0.2245], ["Ga", 0.6667, 0.3333, 0.2245], ["Ga", 0.8333, 0.6667, 0.2245], ["Ga", 0.8333, 0.1667, 0.2245], ["N", 0.1667, 0.6667, 0.2383], ["N", 0.3333, 1.0, 0.2383], ["N", 0.1667, 0.1667, 0.2383], ["N", 0.3333, 0.5, 0.2383], ["N", 0.5, 0.8333, 0.2383], ["N", 0.5, 0.3333, 0.2383], ["N", 0.6667, 0.6667, 0.2383], ["N", 0.8333, 1.0, 0.2383], ["N", 0.6667, 0.1667, 0.2383], ["N", 0.8333, 0.5, 0.2383], ["N", 0.0, 0.8333, 0.2383], ["N", 1.0, 0.3333, 0.2383], ["H", 0.3333, 1.0, 0.2603], ["H", 0.1667, 0.1667, 0.2603], ["H", 0.3333, 0.5, 0.2603], ["H", 0.5, 0.8333, 0.2603], ["H", 0.6667, 0.6667, 0.2603], ["H", 0.6667, 0.1667, 0.2603], ["H", 0.8333, 0.5, 0.2603], ["H", 0.0, 0.8333, 0.2603], ["H", 1.0, 0.3333, 0.2603], ["O", 0.4862, 0.7293, 0.6977], ["Al", 0.4162, 0.1177, 0.7862], ["Al", 0.2269, 0.4608, 0.7735], ["Al", 0.1234, 0.3469, 0.8445], ["O", 0.8818, 0.8074, 0.8299], ["O", 0.2454, 0.3595, 0.9594], ["O", 0.0253, 0.6714, 0.9191], ["O", 0.1485, 0.8613, 0.8566], ["Al", 0.3404, 0.6024, 0.8851], ["Al", 0.0533, 0.6789, 0.7065], ["O", 0.0295, 0.8179, 0.6957], ["O", 0.1733, 0.8409, 0.9591], ["N", 0.5114, 0.1555, 0.7511], ["O", 0.3484, 0.8221, 0.7492], ["In", 0.3825, 0.3281, 0.8736], ["Al", 0.484, 0.1762, 0.6663], ["O", 0.1091, 0.357, 0.8057], ["O", 0.7828, 0.9664, 0.6975], ["N", 0.3466, 0.6827, 0.9575], ["O", 0.7768, 0.2386, 0.7128], ["O", 0.337, 0.0126, 0.6895], ["O", 0.6963, 0.3836, 0.961], ["O", 0.2375, 0.0194, 0.7409], ["O", 0.9035, 0.4331, 0.8012], ["Al", 0.3198, 0.387, 0.7275], ["O", 0.5941, 0.7572, 0.749], ["Al", 0.1668, 0.6537, 0.9394], ["O", 0.3546, 0.7123, 0.8245], ["O", 0.4688, 0.9792, 0.9643], ["Al", 0.5922, 0.4361, 0.9394], ["O", 0.0246, 0.3464, 0.697], ["O", 0.4453, 0.3174, 0.9208], ["Al", 0.5523, 0.5959, 0.7642], ["O", 0.1984, 0.6098, 0.7824], ["Al", 0.5201, 0.8485, 0.8388], ["O", 0.3302, 0.9502, 0.9101], ["Al", 0.2814, 0.2466, 0.937], ["O", 0.3358, 0.9392, 0.8006], ["O", 0.7973, 0.7251, 0.8775], ["O", 0.5923, 0.9539, 0.9184], ["O", 0.8291, 0.1437, 0.9603], ["In", 0.7678, 0.1804, 0.9148], ["O", 0.9038, 0.5217, 0.6933], ["O", 0.5238, 0.5218, 0.9622], ["O", 0.5969, 0.1529, 0.8912], ["O", 0.8645, 0.6421, 0.6451], ["Al", 0.3746, 0.9863, 0.7289], ["Al", 0.1773, 0.1212, 0.7618], ["N", 0.3505, 0.1266, 0.862], ["O", 0.3659, 0.2196, 0.6452], ["O", 0.6666, 0.8555, 0.9625], ["Al", 0.2213, 0.9864, 0.8863], ["O", 0.9632, 0.4413, 0.6433], ["O", 0.6003, 0.3923, 0.8633], ["N", 0.9033, 0.5663, 0.8627], ["O", 0.2316, 0.7333, 0.6964], ["Al", 0.3193, 0.3429, 0.6609], ["In", 0.6951, 0.409, 0.7886], ["Al", 0.4868, 0.9601, 0.8897], ["O", 0.8341, 0.8916, 0.7817], ["O", 0.1673, 0.3401, 0.6443], ["O", 0.6576, 0.8325, 0.6459], ["O", 0.4573, 0.5231, 0.6488], ["Al", 0.0392, 0.6023, 0.7767], ["Al", 0.5715, 0.3315, 0.7304], ["O", 0.7336, 0.5231, 0.9168], ["Al", 0.8964, 0.4257, 0.8405], ["Al", 0.334, 0.9922, 0.9469], ["Al", 0.9974, 0.8119, 0.6585], ["Al", 0.3093, 0.9778, 0.8361], ["Al", 0.6286, 0.8774, 0.7198], ["O", 0.6898, 0.5964, 0.786], ["O", 0.971, 0.3351, 0.7537], ["O", 0.0263, 0.5886, 0.7391], ["Al", 0.3172, 0.8645, 0.6657], ["O", 0.0231, 0.5295, 0.9618], ["O", 0.6684, 0.3324, 0.6457], ["O", 0.2209, 0.3027, 0.7586], ["O", 0.0638, 0.9394, 0.9062], ["O", 0.2704, 0.1345, 0.7933], ["Al", 0.6415, 0.1206, 0.7334], ["O", 0.1898, 0.5887, 0.905], ["O", 0.8914, 0.3981, 0.9139], ["O", 0.7456, 0.4169, 0.7457], ["N", 0.9972, 0.1711, 0.8583], ["N", 0.2698, 0.2766, 0.6965], ["O", 0.8275, 0.1257, 0.8025], ["Al", 0.8568, 0.758, 0.7925], ["Al", 0.8695, 0.5175, 0.9397], ["Al", 0.5145, 0.8549, 0.9484], ["O", 0.1615, 0.8309, 0.645], ["O", 0.8684, 0.1515, 0.6468], ["O", 0.0347, 0.0652, 0.7361], ["Al", 0.8279, 0.1206, 0.8413], ["O", 0.7666, 0.2488, 0.8472], ["O", 0.4995, 0.4443, 0.7404], ["Al", 0.4058, 0.5827, 0.8252], ["O", 0.4744, 0.9889, 0.8498], ["In", 0.1597, 0.0525, 0.701], ["O", 0.528, 0.9709, 0.7131], ["O", 0.5517, 0.2886, 0.6951], ["Al", 0.3388, 0.6996, 0.7215], ["O", 0.8733, 0.0543, 0.9125], ["O", 0.7263, 0.0331, 0.7482], ["O", 0.405, 0.5363, 0.7889], ["O", 0.5732, 0.694, 0.8383], ["O", 0.3049, 0.1275, 0.9604], ["O", 0.2963, 0.5341, 0.7358], ["N", 0.3092, 0.4611, 0.8558], ["Al", 0.3618, 0.7937, 0.7887], ["Al", 0.3795, 0.5356, 0.9463], ["Al", 0.0085, 0.8186, 0.9379], ["O", 0.4694, 0.0204, 0.6467], ["Al", 0.7409, 0.8003, 0.8502], ["O", 0.3601, 0.7294, 0.646], ["Al", 0.4921, 0.6987, 0.661], ["O", 0.047, 0.4462, 0.8579], ["O", 0.964, 0.9533, 0.9599], ["O", 0.7101, 0.9463, 0.8513], ["Al", 0.5704, 0.2094, 0.8547], ["Al", 0.8294, 0.4718, 0.6592], ["O", 0.5533, 0.2351, 0.8125], ["N", 0.9716, 0.9576, 0.6496], ["Al", 0.9006, 0.4094, 0.7243], ["O", 0.5566, 0.8912, 0.7988], ["Al", 0.0181, 0.5305, 0.8894], ["Al", 0.9612, 0.7507, 0.855], ["Al", 0.8323, 0.992, 0.9477], ["Al", 0.7393, 0.5402, 0.8795], ["Al", 0.0091, 0.3219, 0.6603], ["Al", 0.9429, 0.2925, 0.7895], ["O", 0.4393, 0.7834, 0.8774], ["O", 0.1878, 0.2106, 0.9055], ["O", 0.4205, 0.5503, 0.9108], ["O", 0.9814, 0.7074, 0.7902], ["Al", 0.0217, 0.1006, 0.8915], ["In", 0.9279, 0.1621, 0.7224], ["Al", 0.72, 0.9531, 0.7814], ["Al", 0.8211, 0.976, 0.6609], ["O", 0.8798, 0.6757, 0.9604]]}, "structure_after_r2scan": {"lattice_angstrom": [[9.567, 5.524, 0.0], [-9.567, 5.524, 0.0], [0.0, 0.0, 46.28]], "sites_fractional": [["Ga", 0.996, 0.4924, 0.6051], ["Ga", 0.1647, 0.8331, 0.6048], ["Ga", 0.9968, 0.9961, 0.6093], ["Ga", 0.166, 0.3325, 0.6036], ["Ga", 0.3303, 0.673, 0.6068], ["Ga", 0.3337, 0.1692, 0.6059], ["Ga", 0.4951, 0.5022, 0.6081], ["Ga", 0.6641, 0.8324, 0.6051], ["Ga", 0.4968, 0.0021, 0.6082], ["Ga", 0.6649, 0.3323, 0.6064], ["Ga", 0.8333, 0.6605, 0.6058], ["Ga", 0.8321, 0.1621, 0.6061], ["N", 0.1618, 0.6633, 0.5926], ["N", 0.3316, 0.0015, 0.5922], ["N", 0.1636, 0.1624, 0.5927], ["N", 0.3325, 0.5055, 0.5924], ["N", 0.4988, 0.8369, 0.5924], ["N", 0.5001, 0.3388, 0.5926], ["N", 0.6653, 0.6636, 0.5938], ["N", 0.8318, 0.9964, 0.5922], ["N", 0.6653, 0.1642, 0.5933], ["N", 0.8321, 0.496, 0.5914], ["N", 0.9969, 0.8307, 0.5922], ["N", 0.9974, 0.3281, 0.5912], ["Ga", 0.1662, 0.666, 0.5502], ["Ga", 0.3337, 0.0006, 0.5502], ["Ga", 0.1657, 0.1648, 0.5505], ["Ga", 0.3339, 0.5014, 0.5503], ["Ga", 0.4999, 0.8346, 0.5504], ["Ga", 0.5003, 0.3347, 0.5505], ["Ga", 0.6663, 0.6657, 0.5507], ["Ga", 0.8339, 0.9998, 0.5504], ["Ga", 0.6663, 0.1659, 0.5508], ["Ga", 0.8331, 0.4994, 0.5498], ["Ga", 0.9995, 0.8336, 0.5504], ["Ga", 0.9993, 0.3324, 0.5496], ["N", 0.0, 0.5, 0.5363], ["N", 0.1667, 0.8333, 0.5363], ["N", 0.0, 0.0, 0.5363], ["N", 0.1667, 0.3333, 0.5363], ["N", 0.3333, 0.6667, 0.5363], ["N", 0.3333, 0.1667, 0.5363], ["N", 0.5, 0.5, 0.5363], ["N", 0.6667, 0.8333, 0.5363], ["N", 0.5, 0.0, 0.5363], ["N", 0.6667, 0.3333, 0.5363], ["N", 0.8333, 0.6667, 0.5363], ["N", 0.8333, 0.1667, 0.5363], ["Ga", 0.0, 0.5, 0.494], ["Ga", 0.1667, 0.8333, 0.494], ["Ga", 0.0, 0.0, 0.494], ["Ga", 0.1667, 0.3333, 0.494], ["Ga", 0.3333, 0.6667, 0.494], ["Ga", 0.3333, 0.1667, 0.494], ["Ga", 0.5, 0.5, 0.494], ["Ga", 0.6667, 0.8333, 0.494], ["Ga", 0.5, 0.0, 0.494], ["Ga", 0.6667, 0.3333, 0.494], ["Ga", 0.8333, 0.6667, 0.494], ["Ga", 0.8333, 0.1667, 0.494], ["N", 0.1667, 0.6667, 0.4802], ["N", 0.3333, 1.0, 0.4802], ["N", 0.1667, 0.1667, 0.4802], ["N", 0.3333, 0.5, 0.4802], ["N", 0.5, 0.8333, 0.4802], ["N", 0.5, 0.3333, 0.4802], ["N", 0.6667, 0.6667, 0.4802], ["N", 0.8333, 1.0, 0.4802], ["N", 0.6667, 0.1667, 0.4802], ["N", 0.8333, 0.5, 0.4802], ["N", 0.0, 0.8333, 0.4802], ["N", 1.0, 0.3333, 0.4802], ["Ga", 0.1667, 0.6667, 0.4379], ["Ga", 0.3333, 1.0, 0.4379], ["Ga", 0.1667, 0.1667, 0.4379], ["Ga", 0.3333, 0.5, 0.4379], ["Ga", 0.5, 0.8333, 0.4379], ["Ga", 0.5, 0.3333, 0.4379], ["Ga", 0.6667, 0.6667, 0.4379], ["Ga", 0.8333, 1.0, 0.4379], ["Ga", 0.6667, 0.1667, 0.4379], ["Ga", 0.8333, 0.5, 0.4379], ["Ga", 0.0, 0.8333, 0.4379], ["Ga", 1.0, 0.3333, 0.4379], ["N", 0.0, 0.5, 0.4241], ["N", 0.1667, 0.8333, 0.4241], ["N", 0.0, 0.0, 0.4241], ["N", 0.1667, 0.3333, 0.4241], ["N", 0.3333, 0.6667, 0.4241], ["N", 0.3333, 0.1667, 0.4241], ["N", 0.5, 0.5, 0.4241], ["N", 0.6667, 0.8333, 0.4241], ["N", 0.5, 0.0, 0.4241], ["N", 0.6667, 0.3333, 0.4241], ["N", 0.8333, 0.6667, 0.4241], ["N", 0.8333, 0.1667, 0.4241], ["Ga", 0.0, 0.5, 0.3818], ["Ga", 0.1667, 0.8333, 0.3818], ["Ga", 0.0, 0.0, 0.3818], ["Ga", 0.1667, 0.3333, 0.3818], ["Ga", 0.3333, 0.6667, 0.3818], ["Ga", 0.3333, 0.1667, 0.3818], ["Ga", 0.5, 0.5, 0.3818], ["Ga", 0.6667, 0.8333, 0.3818], ["Ga", 0.5, 0.0, 0.3818], ["Ga", 0.6667, 0.3333, 0.3818], ["Ga", 0.8333, 0.6667, 0.3818], ["Ga", 0.8333, 0.1667, 0.3818], ["N", 0.1667, 0.6667, 0.368], ["N", 0.3333, 1.0, 0.368], ["N", 0.1667, 0.1667, 0.368], ["N", 0.3333, 0.5, 0.368], ["N", 0.5, 0.8333, 0.368], ["N", 0.5, 0.3333, 0.368], ["N", 0.6667, 0.6667, 0.368], ["N", 0.8333, 1.0, 0.368], ["N", 0.6667, 0.1667, 0.368], ["N", 0.8333, 0.5, 0.368], ["N", 0.0, 0.8333, 0.368], ["N", 1.0, 0.3333, 0.368], ["H", 0.3333, 1.0, 0.3459], ["H", 0.1667, 0.1667, 0.3459], ["H", 0.3333, 0.5, 0.3459], ["H", 0.5, 0.8333, 0.3459], ["H", 0.6667, 0.6667, 0.3459], ["H", 0.6667, 0.1667, 0.3459], ["H", 0.8333, 0.5, 0.3459], ["H", 0.0, 0.8333, 0.3459], ["H", 1.0, 0.3333, 0.3459], ["Ga", 0.0042, 0.5028, 0.0004], ["Ga", 0.166, 0.8319, 0.0007], ["Ga", 0.997, 0.9942, 0.9991], ["Ga", 0.175, 0.3366, 0.9985], ["Ga", 0.3352, 0.6715, 0.9991], ["Ga", 0.3297, 0.1632, 0.0005], ["Ga", 0.5061, 0.5037, 0.0013], ["Ga", 0.669, 0.834, 0.0021], ["Ga", 0.5004, 0.0026, 0.003], ["Ga", 0.6718, 0.339, 0.9996], ["Ga", 0.8398, 0.6682, 0.9988], ["Ga", 0.8347, 0.168, 0.9989], ["N", 0.1706, 0.6697, 0.0143], ["N", 0.3313, 0.9999, 0.0148], ["N", 0.1638, 0.1651, 0.0127], ["N", 0.3376, 0.5046, 0.0137], ["N", 0.5019, 0.835, 0.0148], ["N", 0.4987, 0.3311, 0.0131], ["N", 0.674, 0.6691, 0.014], ["N", 0.8362, 0.0022, 0.0142], ["N", 0.6694, 0.1709, 0.0134], ["N", 0.8375, 0.5022, 0.0145], ["N", 0.003, 0.8343, 0.0142], ["N", 0.0057, 0.3343, 0.0123], ["Ga", 0.1674, 0.6672, 0.0562], ["Ga", 0.3323, 0.9997, 0.0567], ["Ga", 0.1655, 0.1664, 0.0555], ["Ga", 0.3335, 0.5008, 0.0558], ["Ga", 0.4997, 0.8327, 0.0566], ["Ga", 0.5, 0.3327, 0.0558], ["Ga", 0.6685, 0.6672, 0.0562], ["Ga", 0.8343, 0.0008, 0.0561], ["Ga", 0.6679, 0.1681, 0.0559], ["Ga", 0.8341, 0.5008, 0.0561], ["Ga", 0.0, 0.8333, 0.0561], ["Ga", 0.0011, 0.3334, 0.0552], ["N", 0.0, 0.5, 0.0699], ["N", 0.1667, 0.8333, 0.0699], ["N", 0.0, 0.0, 0.0699], ["N", 0.1667, 0.3333, 0.0699], ["N", 0.3333, 0.6667, 0.0699], ["N", 0.3333, 0.1667, 0.0699], ["N", 0.5, 0.5, 0.0699], ["N", 0.6667, 0.8333, 0.0699], ["N", 0.5, 0.0, 0.0699], ["N", 0.6667, 0.3333, 0.0699], ["N", 0.8333, 0.6667, 0.0699], ["N", 0.8333, 0.1667, 0.0699], ["Ga", 0.0, 0.5, 0.1122], ["Ga", 0.1667, 0.8333, 0.1122], ["Ga", 0.0, 0.0, 0.1122], ["Ga", 0.1667, 0.3333, 0.1122], ["Ga", 0.3333, 0.6667, 0.1122], ["Ga", 0.3333, 0.1667, 0.1122], ["Ga", 0.5, 0.5, 0.1122], ["Ga", 0.6667, 0.8333, 0.1122], ["Ga", 0.5, 0.0, 0.1122], ["Ga", 0.6667, 0.3333, 0.1122], ["Ga", 0.8333, 0.6667, 0.1122], ["Ga", 0.8333, 0.1667, 0.1122], ["N", 0.1667, 0.6667, 0.1261], ["N", 0.3333, 1.0, 0.1261], ["N", 0.1667, 0.1667, 0.1261], ["N", 0.3333, 0.5, 0.1261], ["N", 0.5, 0.8333, 0.1261], ["N", 0.5, 0.3333, 0.1261], ["N", 0.6667, 0.6667, 0.1261], ["N", 0.8333, 1.0, 0.1261], ["N", 0.6667, 0.1667, 0.1261], ["N", 0.8333, 0.5, 0.1261], ["N", 0.0, 0.8333, 0.1261], ["N", 1.0, 0.3333, 0.1261], ["Ga", 0.1667, 0.6667, 0.1684], ["Ga", 0.3333, 1.0, 0.1684], ["Ga", 0.1667, 0.1667, 0.1684], ["Ga", 0.3333, 0.5, 0.1684], ["Ga", 0.5, 0.8333, 0.1684], ["Ga", 0.5, 0.3333, 0.1684], ["Ga", 0.6667, 0.6667, 0.1684], ["Ga", 0.8333, 1.0, 0.1684], ["Ga", 0.6667, 0.1667, 0.1684], ["Ga", 0.8333, 0.5, 0.1684], ["Ga", 0.0, 0.8333, 0.1684], ["Ga", 1.0, 0.3333, 0.1684], ["N", 0.0, 0.5, 0.1822], ["N", 0.1667, 0.8333, 0.1822], ["N", 0.0, 0.0, 0.1822], ["N", 0.1667, 0.3333, 0.1822], ["N", 0.3333, 0.6667, 0.1822], ["N", 0.3333, 0.1667, 0.1822], ["N", 0.5, 0.5, 0.1822], ["N", 0.6667, 0.8333, 0.1822], ["N", 0.5, 0.0, 0.1822], ["N", 0.6667, 0.3333, 0.1822], ["N", 0.8333, 0.6667, 0.1822], ["N", 0.8333, 0.1667, 0.1822], ["Ga", 0.0, 0.5, 0.2245], ["Ga", 0.1667, 0.8333, 0.2245], ["Ga", 0.0, 0.0, 0.2245], ["Ga", 0.1667, 0.3333, 0.2245], ["Ga", 0.3333, 0.6667, 0.2245], ["Ga", 0.3333, 0.1667, 0.2245], ["Ga", 0.5, 0.5, 0.2245], ["Ga", 0.6667, 0.8333, 0.2245], ["Ga", 0.5, 0.0, 0.2245], ["Ga", 0.6667, 0.3333, 0.2245], ["Ga", 0.8333, 0.6667, 0.2245], ["Ga", 0.8333, 0.1667, 0.2245], ["N", 0.1667, 0.6667, 0.2383], ["N", 0.3333, 1.0, 0.2383], ["N", 0.1667, 0.1667, 0.2383], ["N", 0.3333, 0.5, 0.2383], ["N", 0.5, 0.8333, 0.2383], ["N", 0.5, 0.3333, 0.2383], ["N", 0.6667, 0.6667, 0.2383], ["N", 0.8333, 1.0, 0.2383], ["N", 0.6667, 0.1667, 0.2383], ["N", 0.8333, 0.5, 0.2383], ["N", 0.0, 0.8333, 0.2383], ["N", 1.0, 0.3333, 0.2383], ["H", 0.3333, 1.0, 0.2603], ["H", 0.1667, 0.1667, 0.2603], ["H", 0.3333, 0.5, 0.2603], ["H", 0.5, 0.8333, 0.2603], ["H", 0.6667, 0.6667, 0.2603], ["H", 0.6667, 0.1667, 0.2603], ["H", 0.8333, 0.5, 0.2603], ["H", 0.0, 0.8333, 0.2603], ["H", 1.0, 0.3333, 0.2603], ["O", 0.4768, 0.7288, 0.6975], ["Al", 0.3995, 0.1165, 0.7852], ["Al", 0.2087, 0.4631, 0.7732], ["Al", 0.1124, 0.3519, 0.8443], ["O", 0.8586, 0.7991, 0.8353], ["O", 0.2407, 0.3553, 0.9596], ["O", 0.0184, 0.6686, 0.9189], ["O", 0.15, 0.8585, 0.8541], ["Al", 0.3321, 0.601, 0.8847], ["Al", 0.0435, 0.682, 0.7094], ["O", 0.0199, 0.8166, 0.6959], ["O", 0.1689, 0.8358, 0.9587], ["N", 0.4953, 0.1515, 0.7501], ["O", 0.3395, 0.8232, 0.749], ["In", 0.3741, 0.3292, 0.8735], ["Al", 0.4665, 0.1645, 0.6682], ["O", 0.0944, 0.3637, 0.8054], ["O", 0.7726, 0.9655, 0.6974], ["N", 0.3418, 0.6788, 0.957], ["O", 0.7724, 0.2477, 0.7142], ["O", 0.3251, 0.0089, 0.6896], ["O", 0.6913, 0.3801, 0.9609], ["O", 0.2192, 0.0116, 0.7409], ["O", 0.8849, 0.4386, 0.8021], ["Al", 0.2984, 0.3845, 0.7272], ["O", 0.5816, 0.7532, 0.748], ["Al", 0.1611, 0.6519, 0.939], ["O", 0.3416, 0.7156, 0.8236], ["O", 0.4627, 0.9756, 0.9637], ["Al", 0.5876, 0.4321, 0.9387], ["O", 0.0338, 0.3228, 0.6955], ["O", 0.4384, 0.313, 0.9209], ["Al", 0.5375, 0.5945, 0.7642], ["O", 0.1819, 0.6151, 0.782], ["Al", 0.5114, 0.8495, 0.8376], ["O", 0.3221, 0.9429, 0.9093], ["Al", 0.2736, 0.2418, 0.9364], ["O", 0.3213, 0.9409, 0.8], ["O", 0.7165, 0.6992, 0.8834], ["O", 0.5869, 0.95, 0.918], ["O", 0.825, 0.1412, 0.9599], ["In", 0.7636, 0.181, 0.9141], ["O", 0.9027, 0.5202, 0.6953], ["O", 0.5198, 0.5199, 0.9614], ["O", 0.5887, 0.1498, 0.8918], ["O", 0.8652, 0.6389, 0.6454], ["Al", 0.3602, 0.9832, 0.7291], ["Al", 0.1608, 0.1209, 0.7611], ["N", 0.3409, 0.1255, 0.8623], ["O", 0.3617, 0.2163, 0.6451], ["O", 0.6617, 0.8537, 0.9623], ["Al", 0.2105, 0.9774, 0.8854], ["O", 0.9652, 0.4393, 0.6442], ["O", 0.5931, 0.3916, 0.8626], ["N", 0.8936, 0.576, 0.862], ["O", 0.2194, 0.7305, 0.6976], ["Al", 0.3156, 0.3385, 0.6617], ["In", 0.67, 0.4028, 0.7902], ["Al", 0.4817, 0.9566, 0.8893], ["O", 0.8212, 0.895, 0.7842], ["O", 0.1659, 0.3334, 0.6435], ["O", 0.6519, 0.8288, 0.6458], ["O", 0.453, 0.5211, 0.6488], ["Al", 0.0224, 0.6083, 0.7809], ["Al", 0.5447, 0.3249, 0.7301], ["O", 0.7294, 0.5133, 0.9162], ["Al", 0.8783, 0.4257, 0.8419], ["Al", 0.3276, 0.9878, 0.9458], ["Al", 0.9932, 0.8098, 0.6587], ["Al", 0.3111, 0.983, 0.8361], ["Al", 0.6208, 0.8779, 0.7198], ["O", 0.6772, 0.5962, 0.7865], ["O", 0.9559, 0.3505, 0.7543], ["O", 0.9902, 0.606, 0.7439], ["Al", 0.3091, 0.8602, 0.6665], ["O", 0.0182, 0.5268, 0.9614], ["O", 0.6733, 0.3369, 0.6456], ["O", 0.1934, 0.3004, 0.7575], ["O", 0.0593, 0.9367, 0.9062], ["O", 0.2602, 0.1433, 0.7916], ["Al", 0.6297, 0.1216, 0.7325], ["O", 0.1838, 0.5923, 0.9041], ["O", 0.8895, 0.3978, 0.913], ["O", 0.7166, 0.4156, 0.7468], ["N", 0.989, 0.1751, 0.8573], ["N", 0.2747, 0.272, 0.6974], ["O", 0.815, 0.1321, 0.8025], ["Al", 0.829, 0.7579, 0.7975], ["Al", 0.8638, 0.5132, 0.9391], ["Al", 0.5095, 0.8516, 0.9479], ["O", 0.1572, 0.8298, 0.645], ["O", 0.8629, 0.1466, 0.6458], ["O", 0.0167, 0.0594, 0.7361], ["Al", 0.817, 0.1216, 0.8416], ["O", 0.7534, 0.2486, 0.8474], ["O", 0.4789, 0.441, 0.7408], ["Al", 0.3929, 0.5855, 0.8244], ["O", 0.4696, 0.9903, 0.8497], ["In", 0.1432, 0.0496, 0.7014], ["O", 0.5182, 0.9707, 0.7123], ["O", 0.5511, 0.2854, 0.6949], ["Al", 0.3335, 0.7019, 0.7217], ["O", 0.8672, 0.0541, 0.9117], ["O", 0.7148, 0.0334, 0.7481], ["O", 0.3878, 0.5362, 0.788], ["O", 0.564, 0.7049, 0.8337], ["O", 0.2972, 0.1217, 0.96], ["O", 0.2787, 0.5339, 0.7353], ["N", 0.3, 0.4629, 0.8548], ["Al", 0.3506, 0.7978, 0.7884], ["Al", 0.373, 0.5303, 0.9458], ["Al", 0.0016, 0.8149, 0.9369], ["O", 0.4612, 0.0163, 0.6471], ["Al", 0.7148, 0.7931, 0.8545], ["O", 0.3539, 0.7264, 0.6461], ["Al", 0.4863, 0.696, 0.6612], ["O", 0.0354, 0.4521, 0.8571], ["O", 0.9578, 0.9511, 0.9595], ["O", 0.6981, 0.9488, 0.8518], ["Al", 0.5595, 0.2084, 0.8561], ["Al", 0.8314, 0.4693, 0.6606], ["O", 0.535, 0.2268, 0.8123], ["N", 0.9648, 0.9537, 0.6493], ["Al", 0.8665, 0.4182, 0.7294], ["O", 0.5442, 0.8975, 0.7978], ["Al", 0.0114, 0.5386, 0.889], ["Al", 0.9792, 0.7402, 0.8412], ["Al", 0.8258, 0.9891, 0.9467], ["Al", 0.7268, 0.5491, 0.8794], ["Al", 0.0068, 0.3124, 0.6598], ["Al", 0.9281, 0.2999, 0.7899], ["O", 0.4338, 0.7809, 0.8766], ["O", 0.1789, 0.2121, 0.9053], ["O", 0.4013, 0.5364, 0.91], ["O", 0.9722, 0.7135, 0.8013], ["Al", 0.015, 0.1066, 0.8905], ["In", 0.917, 0.1666, 0.7235], ["Al", 0.7108, 0.9619, 0.7825], ["Al", 0.8152, 0.9732, 0.6613], ["O", 0.8741, 0.6731, 0.9599]]}, "definitions": "The barrier for holes is the channel's valence edge less the insulator's, and that for electrons is the insulator's conduction edge less the channel's. By our own rule, the glass's valence edge passes over one filled level for every 20 anions, which in oxides usually puts it 0.2 to 0.7 eV under the highest, and with nitrogen can put it further. Its conduction edge passes over up to as many empty levels that are spread over fewer than ten atoms.", "run_times": ["r²SCAN and HSE06 on the channel's crystal (4 atoms): 11 s on 16 vCPUs (Intel Xeon).", "melt, quench and vibrations of the glass with PET-MAD, 6 runs (124 atoms): 2,678 to 4,357 s each on 4 vCPUs (AMD EPYC).", "r²SCAN relaxation of the glass in the DFT code, 6 runs (124 atoms): 111 to 224 s each on 16 vCPUs (AMD EPYC, Intel Xeon).", "levels of the glass in the DFT code, once with HSE06 and twice with dielectric-dependent PBE0, 6 runs (124 atoms): 157 to 560 s each on 16 vCPUs (AMD EPYC, Intel Xeon).", "melt and quench of the insulator on the channel with PET-MAD, 10 runs (308 atoms): 1,032 to 2,370 s each on 16 vCPUs (AMD EPYC, Intel Xeon).", "r²SCAN relaxation of the stack in the DFT code, 10 runs (398 atoms): 231 to 780 s each on 16 vCPUs (AMD EPYC, Intel Xeon)."]}